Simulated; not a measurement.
{"title": "In in place of Si, by its depth in Si(001)-2×1, strained by +3.0% in its plane", "sort": "surface segregation", "process": "epitaxy on Si from the vapour, or its doping, pretreatment or contamination", "equation": "In (deep) + Si (shallow) → In (shallow) + Si (deep)", "surface": "Si(001)-2×1, strained by +3.0% in its plane: rows of dimers, eight to a cell. It is clean.", "series": [{"series": "surface segregation, as the dopant changes (crystal: Si; face: (001)-2×1; cover: none; strain: strained by +3.0% in its plane)", "what_changes": "the dopant", "here": "In"}, {"series": "surface segregation, as the strain changes (dopant: In; crystal: Si; face: (001)-2×1; cover: none)", "what_changes": "the strain", "here": "strained by +3.0% in its plane"}, {"series": "surface segregation, as the cover changes (dopant: In; crystal: Si; face: (001)-2×1; strain: strained by +3.0% in its plane)", "what_changes": "the cover", "here": "none"}], "method": {"slab": "The slab has 14 atomic layers, and was built, before its strain, at the bulk's r²SCAN+rVV10 lattice constants. Its lowest two layers are held, as is the underside's ending of H. The top's reconstruction and cover were chosen, and weren't tested against others. The dopant was relaxed from the lattice's sites. No other form, such as an interstitial, was searched for. For this record DFT relaxed all but the 64 held atoms of the slab's 256 (InSi₂₂₃H₃₂), in a periodic cell of 15.84 by 15.84 Å at 90° (2.51 nm²) that is 30 Å high.", "dft": "Plane-wave PAW DFT in our DFT code, with a cutoff of 510 eV (around which the plane waves fade out), the single k-point (0.25, 0.25), Gaussian smearing of 0.02 eV and a dipole correction. Structures were converged on r²SCAN+rVV10's own forces, to 0.03 eV/Å unless a doubt says otherwise, by our optimiser, in which a learned potential only chooses the next point. Each energy is then a single point with a search for lower electronic states, magnetic ones included. The values in HSE06-D3(BJ), rev-vdW-DF2 and RPBE are such single points on r²SCAN+rVV10's structures, and not those methods' own minima or saddles. RPBE has no dispersion term, so can put a state that dispersion binds, as it does a large adsorbed molecule, far too high.", "search": "Each slab was relaxed by DFT from the built lattice, with no search for rebuilt forms, so a lower form may exist.", "warnings": "The optimiser's points go through the program's interface for dynamics, which can warn of a trajectory's energy whenever the search jumps to an unrelated structure. A real change of electronic state at a given structure shows against its single point, and is then listed as a doubt."}, "known_errors": ["This sort of step missed our check against measurements. Against 6 measured segregation enthalpies on Si(001) and Ge(001), r²SCAN+rVV10 was off by 0.29 eV on average (53% of their mean size), and too low in 4. On the same structures the error was 0.30 eV (53%) in HSE06-D3(BJ), 0.26 eV (47%) in rev-vdW-DF2, 0.28 eV (51%) in RPBE. Of 9 differences over 0.3 eV between those cases, r²SCAN+rVV10 had the right sign in 8, and was off by 0.39 eV (72%) on average. The references are all one laboratory's, from growth that may not have reached equilibrium, and no compound was checked.", "On our structures, mostly of non-metals, VASP's single points repeated 133 of r²SCAN+rVV10's barriers to 0.008 eV on average (1% of their mean size), and 159 reaction energies to 0.012 eV (1%). A finer k-mesh moved such values by under 0.01 eV on average (under 1%), and by 0.17 eV at most.", "Segregation energies can depend more on the k-mesh than that average, where the dopant gives a carrier. A dopant can also give its carrier to the surface's own states, and its energy then needn't have levelled off by the deep reference's layer.", "Energies are electronic ones, extrapolated to no smearing, with no zero-point, thermal or entropy terms and no spin–orbit coupling. They hold for this slab and coverage, and the slab's size wasn't varied for this case."], "doubts": ["Some of these results are doubtful; see the notes after them."], "values": [{"quantity": "segregation energy to the top atomic layer", "definition": "The neutral slab's energy with the In atom there, less that with it in the ninth atomic layer, so it's negative where the shallower site is favoured. There is one In atom to 251 Å² of the face, so neither state is the dilute bulk's. A state whose carrier was spread out was also relaxed from the structure and moments of one in which it's trapped.", "eV": {"r²SCAN+rVV10": -1.63, "HSE06-D3(BJ)": -1.74, "rev-vdW-DF2": -1.59, "RPBE": -1.7}, "agreement": "The slab's 3 methods with dispersion agree on the sign, and span 0.15 eV, or 9% of r²SCAN+rVV10's value. RPBE, without dispersion, has the same sign as r²SCAN+rVV10."}, {"quantity": "segregation energy to the second atomic layer", "definition": "As for the value before, at this site.", "eV": {"r²SCAN+rVV10": -0.91, "HSE06-D3(BJ)": -0.97, "rev-vdW-DF2": -0.82, "RPBE": -0.9}, "agreement": "The slab's 3 methods with dispersion agree on the sign, and span 0.15 eV, or 16% of r²SCAN+rVV10's value. RPBE, without dispersion, has the same sign as r²SCAN+rVV10."}, {"quantity": "segregation energy to the third atomic layer (between the dimer rows)", "definition": "As for the value before, at this site.", "eV": {"r²SCAN+rVV10": -0.74, "HSE06-D3(BJ)": -0.85, "rev-vdW-DF2": -0.66, "RPBE": -0.66}, "agreement": "The slab's 3 methods with dispersion agree on the sign, and span 0.19 eV, or 26% of r²SCAN+rVV10's value. RPBE, without dispersion, has the same sign as r²SCAN+rVV10."}, {"quantity": "segregation energy to the third atomic layer (under a dimer row)", "definition": "As for the value before, at this site.", "eV": {"r²SCAN+rVV10": -0.94, "HSE06-D3(BJ)": -0.92, "rev-vdW-DF2": -0.92, "RPBE": -0.98}, "agreement": "The slab's 3 methods with dispersion agree on the sign, and span 0.02 eV, or 2% of r²SCAN+rVV10's value. RPBE, without dispersion, has the same sign as r²SCAN+rVV10."}, {"quantity": "segregation energy to the fourth atomic layer (between the dimer rows)", "definition": "As for the value before, at this site.", "eV": {"r²SCAN+rVV10": -0.5, "HSE06-D3(BJ)": -0.56, "rev-vdW-DF2": -0.41, "RPBE": -0.41}, "agreement": "The slab's 3 methods with dispersion agree on the sign, and span 0.15 eV, or 30% of r²SCAN+rVV10's value. RPBE, without dispersion, has the same sign as r²SCAN+rVV10."}, {"quantity": "segregation energy to the fourth atomic layer (under a dimer row)", "definition": "As for the value before, at this site.", "eV": {"r²SCAN+rVV10": -1.57, "HSE06-D3(BJ)": -1.47}}, {"quantity": "segregation energy to the sixth atomic layer", "definition": "As for the value before, at this site.", "eV": {"r²SCAN+rVV10": -0.16, "HSE06-D3(BJ)": -0.21, "rev-vdW-DF2": -0.11, "RPBE": -0.11}, "agreement": "The slab's 3 methods with dispersion agree on the sign, and span 0.10 eV, or 62% of r²SCAN+rVV10's value. RPBE, without dispersion, has the same sign as r²SCAN+rVV10."}], "notes": ["HSE06-D3(BJ)'s values are less sure, since the program warned of the state “In in the top atomic layer”, the state “In in the second atomic layer”, the state “In in the third atomic layer (between the dimer rows)”, the state “In in the third atomic layer (under a dimer row)”, the state “In in the fourth atomic layer (between the dimer rows)”, the state “In in the fourth atomic layer (under a dimer row)” and the state “In in the ninth atomic layer” (dispersion reference change, gap may close).", "rev-vdW-DF2's values are less sure, since the program warned of the state “In in the second atomic layer” and the state “In in the third atomic layer (under a dimer row)” (unconfirmed state, changed order).", "RPBE's values are less sure, since the program warned of the state “In in the third atomic layer (under a dimer row)” and the state “In in the fourth atomic layer (between the dimer rows)” (changed order, unconfirmed state)."], "states": {"about": "All of these are r²SCAN+rVV10's, unless a key names another method. An atom's number is its place in the cell, and a bonded neighbour is any atom within about 1.3 times the sum of the covalent radii, which at a saddle can be a mere contact. Bader's charges are left out where their basins were doubtful, and on a slab with covalent bonds between like atoms, where their signs can mislead. Löwdin's are on another scale, and are too positive by the electrons that their orbitals miss, as their mean shows. Atoms' moments are Hirshfeld's. A slab's gap and edges are those of the whole thin slab at its k-points, surface states and underside included, so they aren't the material's own. Those points omit Γ, so they can overstate even the slab's gap, and serve only to compare states. The dipole is the whole cell's, and is positive where its positive end is on top.", "each": [{"state": "In in the top atomic layer", "formula": "InSi₂₂₃H₃₂", "forms_relaxed_by_dft": 2, "bonded_neighbours_Å": {"In11": "Si23 2.57, Si27 2.57, Si12 2.58"}, "loewdin_charges_e": {"In11": 0.25, "mean of all atoms": 0.04}, "moments_muB": {"cell": 1.0, "Si12": 0.57, "Si1": 0.43, "Si2": -0.34}, "gap_eV": {"r²SCAN+rVV10": 0.4, "HSE06-D3(BJ)": 0.64}, "band_edges_from_the_vacuum_eV": {"r²SCAN+rVV10": {"highest_filled": -5.0, "lowest_empty": -4.6}, "HSE06-D3(BJ)": {"highest_filled": -5.08, "lowest_empty": -4.44}}, "dipole_e_Å": -0.12, "positions_Å": "In11 8.92 7.92 24.04; Si12 11.50 7.92 24.13; Si23 7.95 5.81 22.91; Si27 7.95 10.02 22.91"}, {"state": "In in the second atomic layer", "formula": "InSi₂₂₃H₃₂", "forms_relaxed_by_dft": 4, "bonded_neighbours_Å": {"In23": "Si7 2.52, Si11 2.55, Si38 2.60, Si39 3.01"}, "loewdin_charges_e": {"In23": 0.12, "mean of all atoms": 0.04}, "moments_muB": {"cell": 1.0, "Si8": 0.48, "Si3": 0.44, "Si6": -0.42, "Si4": -0.41}, "gap_eV": {"r²SCAN+rVV10": 0.39, "HSE06-D3(BJ)": 0.66}, "band_edges_from_the_vacuum_eV": {"r²SCAN+rVV10": {"highest_filled": -5.03, "lowest_empty": -4.64}, "HSE06-D3(BJ)": {"highest_filled": -5.14, "lowest_empty": -4.49}}, "dipole_e_Å": -0.19, "positions_Å": "Si7 8.91 4.21 23.59; Si11 8.77 8.37 24.60; In23 7.67 6.39 23.43; Si38 5.79 6.00 21.68; Si39 9.95 5.68 21.59"}, {"state": "In in the third atomic layer (between the dimer rows)", "formula": "InSi₂₂₃H₃₂", "forms_relaxed_by_dft": 2, "bonded_neighbours_Å": {"In38": "Si22 2.56, Si23 2.57, Si58 2.58, Si54 2.58"}, "loewdin_charges_e": {"In38": -0.04, "mean of all atoms": 0.04}, "moments_muB": {"cell": 1.0, "Si3": 0.43, "Si6": -0.42, "Si11": 0.41, "Si5": 0.34}, "gap_eV": {"r²SCAN+rVV10": 0.2, "HSE06-D3(BJ)": 0.37}, "band_edges_from_the_vacuum_eV": {"r²SCAN+rVV10": {"highest_filled": -4.92, "lowest_empty": -4.72}, "HSE06-D3(BJ)": {"highest_filled": -5.0, "lowest_empty": -4.63}}, "dipole_e_Å": -0.01, "positions_Å": "Si22 3.70 5.93 23.10; Si23 8.13 5.98 23.10; In38 5.91 5.94 21.81; Si54 5.95 3.86 20.29; Si58 5.91 8.03 20.29"}, {"state": "In in the third atomic layer (under a dimer row)", "formula": "InSi₂₂₃H₃₂", "forms_relaxed_by_dft": 3, "bonded_neighbours_Å": {"In39": "Si55 2.55, Si59 2.60, Si24 2.73, Si23 2.76, Si8 3.05, Si11 3.14"}, "loewdin_charges_e": {"In39": 0.11, "mean of all atoms": 0.04}, "moments_muB": {"cell": 1.0, "Si13": -0.43, "Si7": 0.36, "Si14": 0.34, "Si11": 0.15}, "gap_eV": {"r²SCAN+rVV10": 0.27, "HSE06-D3(BJ)": 0.5}, "band_edges_from_the_vacuum_eV": {"r²SCAN+rVV10": {"highest_filled": -4.95, "lowest_empty": -4.68}, "HSE06-D3(BJ)": {"highest_filled": -5.03, "lowest_empty": -4.53}}, "dipole_e_Å": -0.21, "positions_Å": "Si8 11.09 4.08 23.72; Si11 8.86 7.89 23.72; Si23 7.71 5.97 23.26; Si24 12.04 6.09 23.22; In39 9.89 5.86 21.56; Si55 9.84 3.82 20.03; Si59 9.95 8.01 20.10"}, {"state": "In in the fourth atomic layer (between the dimer rows)", "formula": "InSi₂₂₃H₃₂", "forms_relaxed_by_dft": 2, "bonded_neighbours_Å": {"In58": "Si75 2.56, Si42 2.58, Si38 2.58, Si74 2.58"}, "loewdin_charges_e": {"In58": -0.04, "mean of all atoms": 0.04}, "moments_muB": {"cell": 1.0, "Si10": -0.45, "Si15": 0.37, "Si7": 0.36, "Si9": 0.31}, "gap_eV": {"r²SCAN+rVV10": 0.16, "HSE06-D3(BJ)": 0.28}, "band_edges_from_the_vacuum_eV": {"r²SCAN+rVV10": {"highest_filled": -4.89, "lowest_empty": -4.73}, "HSE06-D3(BJ)": {"highest_filled": -4.93, "lowest_empty": -4.65}}, "dipole_e_Å": 0.07, "positions_Å": "Si38 5.93 5.78 21.83; Si42 5.93 10.05 21.83; In58 5.97 7.92 20.39; Si74 3.91 7.92 18.83; Si75 8.00 7.92 18.83"}, {"state": "In in the fourth atomic layer (under a dimer row)", "formula": "InSi₂₂₃H₃₂", "forms_relaxed_by_dft": 2, "bonded_neighbours_Å": {"In59": "Si75 2.59, Si76 2.64, Si11 2.67, Si39 3.06, Si43 3.06"}, "loewdin_charges_e": {"In59": 0.07, "mean of all atoms": 0.04}, "moments_muB": {"cell": 1.0, "Si1": 0.15, "Si6": 0.15, "Si14": 0.15, "Si9": 0.15}, "gap_eV": {"r²SCAN+rVV10": 0.33, "HSE06-D3(BJ)": 0.46}, "band_edges_from_the_vacuum_eV": {"r²SCAN+rVV10": {"highest_filled": -4.85, "lowest_empty": -4.52}, "HSE06-D3(BJ)": {"highest_filled": -4.8, "lowest_empty": -4.34}}, "dipole_e_Å": -0.26, "positions_Å": "Si11 9.18 7.92 23.13; Si39 9.98 5.16 21.87; Si43 9.98 10.67 21.87; In59 9.80 7.92 20.54; Si75 7.77 7.92 18.93; Si76 11.99 7.92 19.06"}, {"state": "In in the sixth atomic layer", "formula": "InSi₂₂₃H₃₂", "forms_relaxed_by_dft": 2, "bonded_neighbours_Å": {"In87": "Si71 2.55, Si103 2.55, Si102 2.56, Si75 2.57"}, "loewdin_charges_e": {"In87": -0.04, "mean of all atoms": 0.04}, "moments_muB": {"cell": -1.0, "Si4": -0.43, "Si5": 0.42, "Si15": -0.39, "Si3": 0.34}, "gap_eV": {"r²SCAN+rVV10": 0.18, "HSE06-D3(BJ)": 0.35}, "band_edges_from_the_vacuum_eV": {"r²SCAN+rVV10": {"highest_filled": -4.94, "lowest_empty": -4.76}, "HSE06-D3(BJ)": {"highest_filled": -5.02, "lowest_empty": -4.67}}, "dipole_e_Å": 0.06, "positions_Å": "Si71 7.83 3.81 19.02; Si75 7.87 8.09 19.01; In87 7.90 5.93 17.61; Si102 5.81 5.95 16.15; Si103 10.04 5.94 16.21"}, {"state": "In in the ninth atomic layer", "formula": "InSi₂₂₃H₃₂", "forms_relaxed_by_dft": 2, "bonded_neighbours_Å": {"In139": "Si123 2.54, Si151 2.55, Si155 2.55, Si122 2.56"}, "loewdin_charges_e": {"In139": -0.04, "mean of all atoms": 0.04}, "moments_muB": {"cell": -0.99, "Si7": 0.46, "Si13": -0.43, "Si14": 0.33, "Si8": -0.32}, "gap_eV": {"r²SCAN+rVV10": 0.08, "HSE06-D3(BJ)": 0.07}, "dipole_e_Å": -0.07, "positions_Å": "Si122 5.78 7.92 14.97; Si123 10.05 7.92 15.03; In139 7.95 7.92 13.61; Si151 7.92 5.79 12.20; Si155 7.92 10.05 12.20"}]}, "notes_on_the_results": {"doubts": ["In at least one state a bare dimer is flat, with opposed spins, where the clean face's are buckled. ", "As DFT relaxed the state “In in the fourth atomic layer (under a dimer row)”, Si7–Si39 and Si15–Si43 formed.", "The slab is bonded otherwise in the state “In in the second atomic layer” than in “In in the ninth atomic layer” (Si7–Si39 formed), so the energy between them includes that rebuilding.", "The slab is bonded otherwise in the state “In in the third atomic layer (under a dimer row)” than in “In in the ninth atomic layer” (Si8–In39 formed), so the energy between them includes that rebuilding.", "The slab is bonded otherwise in the state “In in the fourth atomic layer (under a dimer row)” than in “In in the ninth atomic layer” (Si7–Si39, Si8–Si39, Si11–In59 and Si15–Si43 formed), so the energy between them includes that rebuilding.", "In the deep reference an unpaired carrier is trapped on Si7, 11.1 Å from the dopant. So that is no neutral dopant in the bulk, and each value depends on the reference's depth, through the two charges' attraction.", "The single point of the state “In in the fourth atomic layer (between the dimer rows)” has a force of 0.39 eV/Å, where the run that made its structure had 0.03.", "The single point of the state “In in the ninth atomic layer” has a force of 0.38 eV/Å, where the run that made its structure had 0.03."]}, "run_times": ["a run of our DFT code that needed more memory, 18 runs (256 atoms): 1,237 to 5,875 s each on 16 vCPUs (AMD EPYC, Intel Xeon).", "r²SCAN+rVV10 relaxation in our DFT code, with the learned potential PET-MAD choosing the steps, 18 runs (256 atoms): 1,117 to 5,215 s each on 32 vCPUs (AMD EPYC, Intel Xeon).", "r²SCAN+rVV10 single point in our DFT code, with a search for lower electronic states, 25 runs (256 atoms): 507 to 2,819 s each on 16 vCPUs (AMD EPYC, Intel Xeon, Intel Xeon 6975P-C, Intel Xeon Platinum 8259CL).", "r²SCAN+rVV10 relaxation in our DFT code, with the learned potential PET-MAD choosing the steps, 7 runs (256 atoms): 397 to 1,297 s each on 16 vCPUs (AMD EPYC, Intel Xeon).", "rev-vdW-DF2 single point in our DFT code, with a search for lower electronic states, 8 runs (256 atoms): 411 to 2,446 s each on 16 vCPUs (AMD EPYC, Intel Xeon).", "RPBE single point in our DFT code, with a search for lower electronic states, 8 runs (256 atoms): 468 to 2,059 s each on 16 vCPUs (AMD EPYC, Intel Xeon).", "HSE06-D3(BJ) single point in our DFT code, with a search for lower electronic states, 8 runs (256 atoms): 42 to 56 s each on one H100."]}